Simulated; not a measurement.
{"formula": "AuSn", "space_group": "P6_3/mmc", "property": "relaxed structure and ground state", "method": {"name": "r²SCAN+rVV10", "program": "dft", "spin_orbit_shift_from": {"band gap": "r²SCAN+rVV10+SOC", "formation energy": "r²SCAN+rVV10+SOC"}, "in_general": "The crystal is relaxed with density functional theory in a plane-wave PAW code, using r²SCAN+rVV10, with spin. That is r²SCAN, a meta-GGA functional, with the nonlocal rVV10 term for dispersion forces. DFT starts from a learned potential's guess (PET-MAD or PET-OMat) where that lies near the starting structure, and from the starting structure too where the guess goes far. A few collinear magnetic orders are tried wherever a moment survives, and the relaxation keeps the starting symmetry unless such an order lowers it. All this is at 0 K, for perfectly ordered crystals, without zero-point energy, spin–orbit coupling or a Hubbard U."}, "structure": {"cell": {"a": 4.328, "c": 5.573}, "sites": [["Au", "2a", 0, 0, 0], ["Sn", "2c", "1/3", "2/3", 0.25]], "relaxed_in": "r²SCAN+rVV10", "starting_structure": "a measured one from the Crystallography Open Database", "before_relaxation": {"space_group": "P6_3/mmc", "cell": {"a": 4.323, "c": 5.523}, "sites": [["Au", "2a", 0, 0, 0], ["Sn", "2c", "1/3", "2/3", 0.25]]}}, "values": {"volume_Å3_per_atom": 22.61, "density_g_per_cm3": 11.59, "formation_energy_eV_per_atom": -0.136, "cohesive_energy_eV_per_atom": 3.78, "band_gap_eV": 0.0, "formation_energy_with_spin_orbit_eV_per_atom": -0.144, "band_gap_with_spin_orbit_eV": 0.0, "magnetic_order": "none"}, "measured": ["Measured at an unlisted temperature: a = 4.323 Å and c = 5.523 Å (Zeitschrift für Physikalische Chemie, Abteilung B: Chemie der Elementarprozesse, Aufbau der Materie 14, 91, 1931; COD 1510301). Cells that old were often given in kX units, and so may be 0.2% too short. The relaxed volume is 1.1% larger."], "notes_on_the_results": {"notes": ["Relaxed AuSn: space group P6_3/mmc, 4 atoms in the primitive cell, 22.61 Å³ per atom, 11.59 g/cm³", "Neighbours: Au has 2 Au at 2.79 Å and 6 Sn at 2.86 Å. Sn has 6 Au at 2.86 Å. The shortest Sn–Sn distance is 3.74 Å.", "Formation energy: −0.136 eV per atom, from fcc Au (space group Fm-3m) and grey Sn (space group Fd-3m).", "Magnetism: no moments. No lower state came from starting with parallel spins.", "Band gap (r²SCAN+rVV10): none, so it is a metal. The density of states at the Fermi level, averaged over about 0.1 eV, is 0.32 per eV per atom.", "In r²SCAN+rVV10 it is a metal with spin–orbit coupling and without it. The coupling hardly changes the density of states at the Fermi level.", "In r²SCAN+rVV10 the coupling lowers the formation energy by 0.008 eV per atom, to −0.144."]}, "run_times": {"this_calculation": ["r²SCAN+rVV10 single point, 4 runs (4 atoms): from 5 s (108 k-points, spin-polarised) to 8 s (448 k-points, spin-polarised, light settings) on 4 vCPUs (AMD EPYC), summing to 24 s.", "r²SCAN+rVV10 relaxation (4 atoms, 567 k-points, 5 steps): 8 s on 4 vCPUs (AMD EPYC).", "r²SCAN+rVV10 relaxation (4 atoms, 2,700 k-points, 5 steps): 7 s on 16 vCPUs (AMD EPYC).", "r²SCAN+rVV10 single point with band energies (4 atoms, 567 k-points, bands at 201 k-points): 11 s on 4 vCPUs (AMD EPYC).", "r²SCAN+rVV10 single point with density of states (4 atoms, 1,859 k-points): 9 s on 4 vCPUs (AMD EPYC).", "r²SCAN+rVV10+SOC single point with density of states (4 atoms, 1,859 k-points): 9 s on 16 vCPUs (AMD EPYC).", "Together these used 7.7 vCPU-minutes."]}}